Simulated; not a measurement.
{"formula": "ScSnSe3", "space_group": "Cmc2_1", "property": "band gap", "method": {"name": "HSE06, without phonons or spin–orbit coupling, but for the values that name the coupling", "program": "dft", "known_error": "In our tests HSE06 closed several narrow gaps, of up to 0.3 eV, and an optical one of 0.75 eV. A zero can also be false where the real crystal has a lower symmetry."}, "notes": ["The calculation keeps the crystal's symmetry, so it could miss a gap that needs orbitals or charges to order, or atoms to pair."], "structure": {"cell": {"a": 3.895, "b": 19.248, "c": 6.895}, "sites": [["Sc", "4a", 0, 0.1676, 0], ["Sn", "4a", 0, 0.3553, 0.0091], ["Se", "4a", 0, 0.0778, 0.6941], ["Se", "4a", 0, 0.2522, 0.3225], ["Se", "4a", 0, 0.4088, 0.6537]], "relaxed_in": "r²SCAN+rVV10", "starting_structure": "a calculated one from the Alexandria database"}, "values": {"band_gap_eV": 0.0, "band_gap_with_spin_orbit_eV": 0.0}, "ground_state": {"method": "r²SCAN+rVV10", "program": "dft", "energy_above_hull_meV_per_atom": 76, "band_gap_eV": 0.0, "band_gap_with_spin_orbit_eV": 0.0, "magnetic_order": "none"}, "notes_on_the_results": {"notes": ["When HSE06 is made self-consistent with spin–orbit coupling, there is still no gap."]}, "run_times": {"this_property": ["HSE06 single point with band energies (10 atoms, 80 k-points, bands at 5 k-points): 4.2 min on 16 vCPUs (AMD EPYC).", "r²SCAN+SOC single point with band energies (10 atoms, 135 k-points, with a search for the band edges over many further k-points): 69 s on 16 vCPUs (AMD EPYC).", "HSE06+SOC single point with band energies (10 atoms, 80 k-points, bands at 2 k-points): 45 min on 32 vCPUs (AMD EPYC).", "r²SCAN single point, 2 runs (10 atoms): 10 s (36 k-points) and 42 s (360 k-points) on 4 vCPUs (AMD EPYC).", "r²SCAN single point with band energies (10 atoms, 200 k-points, bands at 168 k-points): 22 s on 16 vCPUs (AMD EPYC).", "Together these used 25 vCPU-hours."]}}